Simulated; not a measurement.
{"formula": "Hf4AuZn", "space_group": "P4/mmm", "property": "optical response and colour of a metal", "method": {"name": "r²SCAN", "program": "dft", "known_error": "In our tests on 21 metals, its reflectance near 633 nm missed the measured one by 4 percentage points in the median, but by 19 to 28 in copper, TiN and AuAl₂, and in an earlier test by 38 in VN."}, "notes": ["The spectrum is that of independent particles, without local fields or spin–orbit coupling. The free electrons' damping isn't calculated, but taken as 0.1 eV. The transitions between bands are smeared by 0.1 eV, and their lifetimes, which would smooth peaks and dips, are left out.", "A reflectance is a flat surface's at normal incidence, and the colour is that of its mirror reflection in daylight. They and ε are means over polarisations. The film is free-standing and has that mean ε, and the sunlight is AM1.5G. The sphere is far smaller than the wavelength, and a value for a range is a mean over photon energy. The dip is the lowest clear local minimum from 390 to 750 nm, and its place is only rough.", "The lowest plasmon is taken as the first energy at which ε₁ rises through zero with an ε₂ under 2, or under 5 if that zero is sharp. The strongest peak of energy loss can lie far higher. Over 8 eV ε₁ often grazes zero, so the plasmon can be many eV wide, and another zero could have counted. Its energy hasn't been tested against measurement."], "structure": {"cell": {"a": 3.235, "c": 11.401}, "sites": [["Hf", "2g", 0, 0, 0.3453], ["Hf", "2h", 0.5, 0.5, 0.1655], ["Au", "1a", 0, 0, 0], ["Zn", "1d", 0.5, 0.5, 0.5]], "relaxed_in": "r²SCAN", "starting_structure": "a guess, made by putting other elements into a structure that a learned potential had relaxed, and scaling its cell"}, "values": {"unscreened_plasma_energy_of_free_electrons_eV": 3.43, "least_unscreened_plasma_energy_over_polarisations_eV": 2.79, "polarisation_of_plasmon_and_onset": "across c", "lowest_plasmon_eV": 15.73, "interband_onset_eV": null, "reflectance_percent": {"450 nm": 55, "550 nm": 50, "633 nm": 54, "650 nm": 54}, "permittivity_at_633_nm": {"ε1": 5.0, "ε2": 24}, "dip_in_reflectance": {"wavelength_nm": 520, "reflectance_percent": 48}, "interband_ε2": {"0.5 eV": 47, "0.75 eV": 32, "1 eV": 31, "1.25 eV": 23, "1.5 eV": 21, "2 eV": 23, "3 eV": 19, "5 eV": 7.4}, "colour_CIELAB": {"L*": 77, "a*": 5, "b*": -3, "C*": 6}, "sunlight_absorbed_by_an_opaque_piece_percent": 45, "daylight_through_a_10_nm_film_percent": 22, "width_of_hyperbolic_range_eV": 0.0, "absorption_of_a_small_sphere_in_water_um2_per_um3": {"400 to 700 nm": 12, "700 to 1350 nm": 5.2}, "mean_interband_ε2_from_800_to_2500_nm": 30}, "ground_state": {"method": "r²SCAN", "program": "dft", "energy_above_hull_meV_per_atom": 0, "magnetic_order": "none"}, "notes_on_the_results": {"notes": ["The free electrons' plasma energy is 3.43 eV (3.7 across c and 2.8 along c). The plasmon is given for light polarised across c, where the crystal conducts best. That polarisation's ε₁ first rises through zero at 0.83 eV, but with an ε₂ of 28 that is too damped to count as a plasmon. The lowest zero that is sharp, or has little loss, is the plasmon at 15.73 eV.", "For light polarised across c, the ε₂ of the transitions between bands is already over 1 at 0.3 eV, the lowest energy that is looked at, so no onset is given. A clear window, in which it stays under 1 just above the plasmon, is looked for only where the plasmon lies under 5 eV.", "At 633 nm, by axis, ε is 8.2 + 24i across c and −1.4 + 22i along c. Depending on the polarisation, it reflects 53% across c and 56% along c, a contrast of 3 points.", "The absorption of a small sphere of it in water has no strong, clear peak between 0.5 and 5 eV, but rises to 56 μm² per μm³ by 5 eV. The sphere's plasmon needs ε₁ near −3.5 and a small ε₂.", "From 5.56 eV to 6.19 eV, ε₁ is negative for one polarisation and positive for another, and that is the widest of several such stretches. But to count as hyperbolic it has to be larger in size than ε₂ in both, and no such range is 0.05 eV wide. Within that stretch it comes nearest at 6.08 eV, where ε is −1.4 + 7.3i across c and 0.73 + 8.3i along c."]}, "run_times": {"this_property": ["r²SCAN single point with independent-particle optics (6 atoms, 484 k-points, 242-point k-mesh for the optics, 124 bands, k·p interpolation between the k-points): 69 s on 4 vCPUs (AMD EPYC)."]}}